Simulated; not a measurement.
{"reaction": "[RuF(OH)₃(H₂O)₂] + e⁻ ⇌ [RuF(OH)₃(H₂O)₂]⁻", "what": "Reduction of Ru(IV) with 1 × fluoride, at a net charge of 0, to Ru(III), with no proton", "ligand": {"name": "fluoride", "as_a_neutral_molecule": "HF", "SMILES_without_its_movable_protons,_and_with_its_donors_numbered": "[F-:1]"}, "about": "An equilibrium in water at 25 °C and infinite dilution, of the sort that decides what wet etches, cleans and polishes dissolve and keep in solution. A complex here has one central atom, and is given in its lowest form found, with whatever number of bound waters that has. Ions and ligands are crossed to fill series, so many of these species would really precipitate, polymerise or react further, or form too slowly to be seen, and none of that is considered.", "series": ["Reduction of M(IV) with 1 × fluoride, at a net charge of 0, to M(III), with no proton", "Reduction of Ru(IV) with 1 × L, at a net charge of 0, to Ru(III), with no proton", "Reduction of Ru(IV) with n × fluoride, at a net charge of 0, to Ru(III), with no proton", "Reduction of Ru(IV) with 1 × fluoride, at a net charge of q, to Ru(III), with no proton"], "method": {"solvent": "There are two models of the water, both inside a continuum. The fuller one gives each solute 12 explicit outer waters, beyond any that are bound to its centre. The other has no outer waters. The continuum has no hydrogen bonds, and hydrates small or highly charged ions too weakly, so without outer waters a reaction that neutralises charge is often too favourable by many powers of ten.", "structures": "The learned potential OrbMol-v2, with a cheap continuum and corrections from DFT, searched the number of bound waters, the donors, the protons' places, the shape and the conformation. The lowest forms were then relaxed in B3LYP-D4 by PySCF, in C-PCM water with SMD's radii, with def2-SVP on H to F, def2-TZVP on heavier atoms (less the main groups' f functions), and diffuse functions on N, chalcogens and halogens. They were ranked by their free energy in ωB97M-V, the main method, less 8 kJ/mol for each bound water, which is our estimate of its gain from outer waters. The lowest was given outer waters, as were any close second and any likely form with one or two more bound waters, which may last only among outer ones. The lowest of those was then taken, by that method and the potential's vibrations, or by DFT's own where those were in doubt. It's used in every method. The model with no outer waters uses the form from which that cluster was begun, which needn't be its own lowest. Except under its clusters, a species is described below as it is with no outer waters.", "outer_waters": "The learned potential searched about 250 arrangements of the outer waters on that form, and B3LYP-D4 relaxed the whole of the likeliest cluster in which the solute keeps its protons and ligands. Its vibrations are from one-sided differences of DFT's forces, less the potential's estimate of their anharmonic error. A solute X has the chemical potential of X(H₂O)₁₂, less that of (H₂O)₁₂ at a twelfth of the liquid's concentration. One minimum so stands for the liquid's many arrangements. Bound waters may come off as it relaxes, which leaves more than 12 outer ones, and those further ones are subtracted at water's own chemical potential. The solute's conformation isn't searched again among the waters, so it may keep an inner hydrogen bond that they would really open. A free ligand, or an ion with only water's ligands, usually has the mean of two or three independent searches. Any CCSD(T) value with outer waters is ωB97M-V's, plus what CCSD(T) changes in the reaction without them, in which each proton is for this counted as H₃O⁺ less H₂O. There is none if a species has another form among the waters.", "free_energies": "All methods share the terms for nuclear motion: a rigid rotor with B3LYP-D4's unscaled harmonic vibrations, from differences of its forces, with Grimme's free-rotor entropy for modes under about 100 cm⁻¹. Small imaginary wavenumbers, which waters' nearly free turns often give, count as real. The terms include the spin's multiplicity and the symmetry number, which for a complex and its clusters is that of its donors on the nearest ideal polyhedron, halved if it's chiral and its ligand isn't. A linear complex has the whole molecule's, if that is larger. Other forms, conformers and orbital degeneracy aren't counted. Solutes are at 1 mol/L, and water is the pure liquid.", "stand_ins": "So it searched again, with a closed-shell element standing in for the centre, for the forms and outer waters of [RuF(OH)₃(H₂O)₂]⁻. DFT relaxed both results with the real element, and the second was taken if it was clearly lower or a new form.", "energies": "Final energies are single points by PySCF, in the def2-TZVPD basis with density fitting, in SMD's continuum of water at 25 °C, with SMD18's radii for Br and I and at least 2 Å for each metal. Elements past Kr have def2's scalar-relativistic core potentials, and there is no other relativity, no spin–orbit coupling and no counterpoise correction. The second continuum is C-PCM, with 1.2 times the van der Waals radii (1.32 Å for H, and at least 2.4 Å for metals) and no surface tensions. The values in a vacuum are on the same structures. There most ions with two or more negative charges don't bind their last electrons, which only the basis holds in. Open shells are unrestricted. Several fillings of the centre's open shell were tried where its levels lie close. ", "water": "With outer waters, a water molecule's chemical potential is the step from (H₂O)₁₂ to (H₂O)₁₃, by the means of about 16 searches of each. Without them, it's that of one molecule in the continuum, at 55.34 mol/L.", "protons": "With outer waters, the proton's chemical potential is calculated, as the step from (H₂O)₁₂ to H⁺(H₂O)₁₂. Without them it isn't calculated: its hydration free energy is −1112.5 kJ/mol, which Tissandier and colleagues derived from measurements (as given by Kelly, Cramer and Truhlar, J. Phys. Chem. B 111, 408).", "electrons": "The electron is at the standard hydrogen electrode, with H₂ gas at 1 bar calculated in the same method.", "properties": "Charges, spins and Wiberg's bond orders are of ωB97M-V's orbitals in SMD, in intrinsic atomic orbitals that are built on the free atoms' Hartree–Fock orbitals. The frontier levels are that calculation's too, where the lowest empty one is often a diffuse state, and the dipole is about the centre of mass.", "tests": "Of 464 species that were searched again with twice the starts, 13 came out over 14 kJ/mol lower with outer waters, which is 2.5 powers of ten in a constant, and 13 as much higher. The largest fall was 25 kJ/mol. Of 925 searches of outer waters on ions that had several, 1 ended over 25 kJ/mol above their middle one, or the lower of two. Such a stray is left out, but wouldn't be noticed in a complex with a ligand, which nearly always has only one. In 189 reactions with no outer waters, ωB97M-V/def2-QZVPPD was 2.9 kJ/mol from the main method on average (4.2% of their free energies' mean size). In 189 reactions with no outer waters, ωB97M-V by Psi4 was 0.9 kJ/mol from the main method on average (1.3% of their free energies' mean size).", "runs": "The runs below include those on rival forms, whose warnings needn't apply to the forms that are used."}, "results": [{"model": "with 12 outer waters", "equation": "[RuF(OH)₃(H₂O)₂] + e⁻ ⇌ [RuF(OH)₃(H₂O)₂]⁻", "known_error": "Against 76 potentials that were measured, or follow from measured constants, ωB97M-V's values with 12 outer waters were 0.20 V off on average (34% of their mean size), with a mean error of +0.12. The other methods' average misses were: PBE0-D3(BJ) 0.19, r²SCAN-D4 0.31, CCSD(T) 0.08 (on 12). Between like-charged cases that differ only in the ion or the ligand, the 104 changes were off by 35% of their measured mean size, and 96% of the 83 of 0.2 V or more had the right sign. Within one oxidation state, the 46 changes were off by 14% of their measured mean size, and 100% of the 35 of 0.2 V or more had the right sign. The check of ωB97M-V, whose marks were 0.3 V, 50% and 85%, was passed. For the 5 with this case's charges, the mean error was +0.05, with a standard deviation of 0.33. Too few have this ion or this ligand to give an error for those.", "scatter": "Independent searches of one solute's outer waters scatter by about 6 kJ/mol, which here is a standard deviation of about 0.08 in the value.", "standard potential against the hydrogen electrode, in V": {"ωB97M-V": 0.49, "PBE0-D3(BJ)": 0.27, "r²SCAN-D4": -0.1}, "agreement": "The 3 methods differ in sign, and span 0.59, or 120% of ωB97M-V's value. They share the structures and the model of the water, whose errors aren't in that spread."}, {"model": "with no outer waters", "equation": "[RuF(OH)₃(H₂O)₂] + e⁻ ⇌ [RuF(OH)₃(H₂O)₂]⁻", "known_error": "Against 76 potentials that were measured, or follow from measured constants, ωB97M-V's values with no outer waters were 0.47 V off on average (83% of their mean size), with a mean error of +0.43. The other methods' average misses were: PBE0-D3(BJ) 0.36, r²SCAN-D4 0.27, LC-ωPBE-D3(BJ) 0.44, CCSD(T) 0.29 (on 12). Between like-charged cases that differ only in the ion or the ligand, the 104 changes were off by 29% of their measured mean size, and 99% of the 83 of 0.2 V or more had the right sign. Within one oxidation state, the 46 changes were off by 18% of their measured mean size, and 100% of the 35 of 0.2 V or more had the right sign. The check of ωB97M-V, whose marks were 0.3 V, 50% and 85%, was missed. For the 5 with this case's charges, the mean error was +0.32, with a standard deviation of 0.23. Too few have this ion or this ligand to give an error for those.", "standard potential against the hydrogen electrode, in V": {"ωB97M-V": 0.17, "PBE0-D3(BJ)": -0.3, "r²SCAN-D4": -0.67, "LC-ωPBE-D3(BJ)": -0.1}, "agreement": "The 4 methods differ in sign, and span 0.84, or 494% of ωB97M-V's value. They share the structures and the model of the water, whose errors aren't in that spread.", "in_another_continuum": {"ωB97M-V in C-PCM": 0.05}}], "free_energy's_parts_kJ_per_mol, with H₂ as the reductant": {"ωB97M-V energy in a vacuum": 1356.1, "ωB97M-V SMD solvation": -235.7, "the protons' cited hydration": -1112.5, "B3LYP-D4 nuclear motion, with spin and symmetry": -24.2, "total with no outer waters": -16.3, "ωB97M-V change to the model with outer waters": -31.4, "total with 12 outer waters": -47.7}, "species": [{"species": "[RuF(OH)₃(H₂O)₂]", "spin": "triplet", "spins_tried": ["triplet", "singlet"], "ωB97M-V_⟨S²⟩": 2.009, "coordination_number": 6, "shape": "octahedral", "opposite_each_other": ["F and OH", "H₂O and OH", "H₂O and OH"], "bonds_to_the_centre": [{"donor": "F", "B3LYP-D4_lengths_Å": [1.954], "ωB97M-V_bond_orders": [0.46]}, {"donor": "OH", "B3LYP-D4_lengths_Å": [1.916, 1.921, 1.925], "ωB97M-V_bond_orders": [0.71, 0.74, 0.72]}, {"donor": "H₂O", "B3LYP-D4_lengths_Å": [2.143, 2.169], "ωB97M-V_bond_orders": [0.25, 0.24]}], "ωB97M-V_charges_e": {"Ru": 1.7, "F": -0.66, "H₂O, on average": 0.17, "OH, on average": -0.46}, "ωB97M-V_spin_on_the_centre": 1.63, "most_positive_proton": {"on": "O", "ωB97M-V_charge_e": 0.444, "B3LYP-D4_bond_length_Å": 0.973}, "ωB97M-V_levels_eV": {"highest filled": -9.724, "lowest empty": -0.891}, "ωB97M-V_dipole_D": 10.07, "ωB97M-V_SMD_solvation_energy_kJ_per_mol": -178.9, "B3LYP-D4_zero_point_energy_kJ_per_mol": 243.9, "symmetry_number": 1, "searched": {"relaxations by the learned potential": 264, "constitutions ranked by DFT": 11, "forms that DFT began to relax": 15}, "other_forms": [{"form": "[RuF(OH)₃(H₂O)]", "spin": "singlet", "shape": "trigonal bipyramidal", "donors": {"F": 1, "OH": 3, "H₂O": 1}, "free_energy_above_it_with_no_outer_waters_kJ_per_mol": {"ωB97M-V": 2.2, "PBE0-D3(BJ)": 7.0, "r²SCAN-D4": 20.8, "LC-ωPBE-D3(BJ)": 12.6}}, {"form": "[RuF(OH)₃(H₂O)₂]", "spin": "singlet", "shape": "octahedral", "donors": {"F": 1, "OH": 3, "H₂O": 2}, "free_energy_above_it_with_no_outer_waters_kJ_per_mol": {"ωB97M-V": 30.3, "PBE0-D3(BJ)": 42.0, "r²SCAN-D4": 44.2, "LC-ωPBE-D3(BJ)": 47.2}}], "B3LYP-D4_harmonic_wavenumbers_cm⁻¹": "17i 89 128 154 178 195 199 213 230 241 250 279 350 355 363 394 478 511 562 565 593 630 715 749 827 972 1072 1586 1599 3723 3726 3733 3748 3758 3796 3800", "B3LYP-D4_atoms_Å": "Ru 0.000 0.000 0.000; F -0.577 -0.839 -1.667; O 1.759 0.550 -1.144; O -1.564 -0.616 0.939; O 0.872 0.719 1.548; O -0.937 1.633 -0.382; O 0.937 -1.869 0.467; H 0.551 -2.328 1.234; H -2.263 0.055 0.861; H 1.672 1.383 -1.640; H -0.359 2.278 -0.822; H 0.425 1.512 1.889; H 1.896 -1.834 0.628; H 2.552 0.659 -0.591", "its_clusters_with_outer_waters": [{"hydrogen_bonds_given_to_the_outer_waters": 5, "hydrogen_bonds_taken_from_them": 5, "ωB97M-V_charge_on_them_e": 0.08, "B3LYP-D4_bonds_to_the_centre_Å": {"F": [1.968], "OH": [1.917, 1.941, 1.945], "H₂O": [2.101, 2.11]}, "ωB97M-V_chemical_potential_less_that_with_no_outer_waters_kJ_per_mol": -28.6}], "the_first_cluster's_B3LYP-D4_atoms_Å": "Ru 0.000 0.000 0.000; F -0.567 -0.835 -1.689; O 1.883 0.247 -0.920; O -1.725 -0.357 0.824; O 0.717 0.762 1.606; O -0.627 1.739 -0.592; O 0.631 -1.905 0.622; H 0.161 -2.175 1.460; H -2.280 0.440 0.826; H 2.174 1.204 -0.964; H 0.106 2.278 -0.936; H 0.788 0.149 2.377; H 1.614 -1.896 0.790; H 2.561 -0.257 -0.397; O -0.150 1.555 5.284; H 0.402 2.160 5.802; H -0.409 2.068 4.482; O 5.183 -3.134 -0.034; H 5.950 -2.700 -0.440; H 5.557 -3.658 0.693; O 3.685 0.041 3.091; H 3.562 0.957 2.743; H 4.533 0.041 3.558; O 2.456 2.828 -0.850; H 2.726 2.831 0.102; H 3.224 3.154 -1.344; O -0.891 -2.107 2.808; H -0.250 -1.596 3.347; H -1.394 -1.426 2.305; O 1.607 4.359 3.272; H 1.773 4.360 4.227; H 0.750 3.876 3.161; O -0.585 2.777 2.857; H -0.139 2.051 2.351; H -1.336 3.039 2.275; O 3.231 -1.373 0.756; H 3.961 -1.990 0.508; H 3.493 -0.933 1.599; O 2.868 2.356 1.815; H 2.066 1.781 1.701; H 2.547 3.098 2.379; O 0.037 0.710 -3.853; H -0.183 0.153 -3.076; H 0.439 1.503 -3.467; O 1.105 -0.549 4.015; H 2.062 -0.386 3.870; H 0.762 0.210 4.545; O -2.445 3.126 0.846; H -1.800 2.659 0.251; H -2.563 4.006 0.457"}, {"species": "[RuF(OH)₃(H₂O)₂]⁻", "spin": "doublet", "spins_tried": ["doublet", "quartet"], "ωB97M-V_⟨S²⟩": 0.753, "coordination_number": 6, "shape": "octahedral", "opposite_each_other": ["F and OH", "H₂O and OH", "H₂O and OH"], "bonds_to_the_centre": [{"donor": "F", "B3LYP-D4_lengths_Å": [2.047], "ωB97M-V_bond_orders": [0.35]}, {"donor": "OH", "B3LYP-D4_lengths_Å": [1.964, 1.991, 2.048], "ωB97M-V_bond_orders": [0.64, 0.57, 0.48]}, {"donor": "H₂O", "B3LYP-D4_lengths_Å": [2.182, 2.196], "ωB97M-V_bond_orders": [0.23, 0.22]}], "ωB97M-V_charges_e": {"Ru": 1.33, "F": -0.76, "OH, on average": -0.62, "H₂O, on average": 0.14}, "ωB97M-V_spin_on_the_centre": 0.88, "most_positive_proton": {"on": "O", "ωB97M-V_charge_e": 0.433, "B3LYP-D4_bond_length_Å": 0.972}, "ωB97M-V_levels_eV": {"highest filled": -7.805, "lowest empty": 0.722}, "ωB97M-V_dipole_D": 11.25, "ωB97M-V_SMD_solvation_energy_kJ_per_mol": -414.6, "B3LYP-D4_zero_point_energy_kJ_per_mol": 236.8, "symmetry_number": 1, "searched": {"relaxations by the learned potential": 528, "constitutions ranked by DFT": 20, "forms that DFT began to relax": 26}, "other_forms": [{"form": "[RuF(OH)₃]⁻", "spin": "quartet", "shape": "square planar", "donors": {"F": 1, "OH": 3}, "free_energy_above_it_with_no_outer_waters_kJ_per_mol": {"ωB97M-V": 1.6, "PBE0-D3(BJ)": -29.1, "r²SCAN-D4": -41.9, "LC-ωPBE-D3(BJ)": -17.3}}], "B3LYP-D4_harmonic_wavenumbers_cm⁻¹": "39 100 125 141 166 170 182 188 209 214 220 222 282 319 338 346 406 484 495 506 526 552 633 638 820 860 876 1580 1594 3727 3732 3742 3768 3778 3804 3806", "B3LYP-D4_atoms_Å": "Ru 0.000 0.000 0.000; F 1.859 -0.493 -0.699; O 0.525 -0.410 1.848; O -0.643 -1.916 -0.334; O 0.710 2.051 0.339; O -0.472 0.445 -2.083; O -1.865 0.507 0.478; H 0.276 -1.329 2.036; H -1.558 -1.975 -0.021; H 1.568 2.207 -0.090; H 0.874 2.213 1.283; H -0.909 1.301 -2.228; H -1.076 -0.221 -2.454; H -1.892 1.421 0.799", "its_clusters_with_outer_waters": [{"hydrogen_bonds_given_to_the_outer_waters": 6, "hydrogen_bonds_taken_from_them": 9, "ωB97M-V_charge_on_them_e": -0.42, "B3LYP-D4_bonds_to_the_centre_Å": {"F": [2.078], "OH": [1.986, 1.99, 2.068], "H₂O": [2.113, 2.174]}, "ωB97M-V_chemical_potential_less_that_with_no_outer_waters_kJ_per_mol": -67.1}], "the_first_cluster's_B3LYP-D4_atoms_Å": "Ru 0.000 0.000 0.000; F 1.392 -0.079 -1.542; O 1.210 -0.964 1.252; O -0.778 -1.790 -0.684; O 0.862 1.862 0.716; O -1.205 1.020 -1.403; O -1.457 0.161 1.340; H 0.939 -1.890 1.351; H -1.501 -2.060 -0.091; H 1.528 2.170 0.044; H 1.353 1.695 1.556; H -0.824 1.872 -1.747; H -1.442 0.429 -2.162; H -1.180 0.673 2.128; O -1.674 -1.079 -3.022; H -2.608 -1.314 -3.119; H -1.380 -1.481 -2.139; O 0.955 -3.772 -0.708; H 0.579 -4.460 -1.275; H 0.270 -3.029 -0.700; O -2.770 -2.114 1.530; H -3.681 -1.934 1.255; H -2.322 -1.217 1.545; O 2.957 -2.206 -1.828; H 2.336 -2.882 -1.468; H 2.399 -1.393 -1.828; O -0.737 1.761 3.640; H 0.210 1.507 3.577; H -0.783 2.636 3.224; O 2.486 2.300 -1.372; H 3.361 2.129 -0.946; H 2.155 1.395 -1.597; O -1.096 3.830 0.654; H -1.926 3.300 0.673; H -0.397 3.162 0.827; O 3.840 -1.028 0.576; H 2.896 -0.964 0.876; H 3.748 -1.507 -0.278; O -0.158 3.440 -1.984; H -0.494 3.753 -1.112; H 0.793 3.277 -1.836; O 4.757 1.464 -0.050; H 4.917 1.925 0.788; H 4.431 0.561 0.211; O 1.795 0.831 3.059; H 1.647 0.005 2.511; H 2.699 0.791 3.402; O -3.293 2.058 0.765; H -2.660 1.301 0.910; H -3.600 1.948 -0.147"}], "run_times": ["a search by a learned potential (OrbMol-v2, with a cheap continuum), with single points and forces by B3LYP-D4 in C-PCM water in PySCF, 4 runs (14 to 17 atoms): 149 to 285 s each on 8 vCPUs (AMD EPYC).", "relaxation of the likeliest forms by B3LYP-D4 in C-PCM water, in PySCF, 7 runs (11 to 17 atoms): 172 to 961 s each on 8 vCPUs (AMD EPYC, Intel Xeon).", "a search by a learned potential (OrbMol-v2, with a cheap continuum), with single points by B3LYP-D4 in C-PCM water in PySCF (3 atoms): 18 s on 8 vCPUs (AMD EPYC).", "relaxation of the likeliest forms by B3LYP-D4 in C-PCM water, in PySCF (3 atoms): 17 s on 4 vCPUs (AMD EPYC).", "vibrations by B3LYP-D4 in C-PCM water, in PySCF, 4 runs (2 to 11 atoms): 5 to 277 s each on 4 vCPUs (AMD EPYC, Intel Xeon).", "def2-TZVPD single points in PySCF, in four functionals in SMD water, and in ωB97M-V also in C-PCM and a vacuum, 19 runs (2 to 14 atoms): 5 to 541 s each on 4 vCPUs (AMD EPYC, Intel Xeon).", "vibrations by B3LYP-D4 in C-PCM water, in PySCF, 4 runs (14 atoms): 136 to 263 s each on 16 vCPUs (AMD EPYC, Intel Xeon).", "a search of outer waters by a learned potential (OrbMol-v2, with a cheap continuum), 2 runs (50 atoms): 502 to 965 s each on 32 vCPUs (AMD EPYC, Intel Xeon).", "relaxation with outer waters by B3LYP-D4 in C-PCM water, in PySCF, 3 runs (50 atoms): 940 to 2,278 s each on 16 vCPUs (AMD EPYC).", "vibrations with outer waters by B3LYP-D4 in C-PCM water, in PySCF, 6 runs (50 atoms): 1,166 to 2,789 s each on 32 vCPUs (AMD EPYC).", "def2-TZVPD single points in PySCF, in three functionals in SMD water, 2 runs (50 atoms): 960 to 1,523 s each on 16 vCPUs (AMD EPYC).", "a search by a learned potential (OrbMol-v2, with a cheap continuum and a closed-shell stand-in for the centre), with single points and forces by B3LYP-D4 in C-PCM water in PySCF, 2 runs (14 atoms): 231 to 232 s each on 8 vCPUs (AMD EPYC, Intel Xeon).", "a search of outer waters by a learned potential (OrbMol-v2, with a cheap continuum), with a closed-shell stand-in for the centre (50 atoms): 776 s on 32 vCPUs (Intel Xeon).", "relaxation by B3LYP-D4 in C-PCM water, in PySCF (2 atoms): 17 s on 4 vCPUs (AMD EPYC)."]}